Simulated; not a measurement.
{"material": "amorphous SiO₂/largely crystalline HfO₂ with an oxide layer of 75% Y and 25% Li", "family": "dipole layers between amorphous silica and largely crystalline hafnia", "design": {"dopant": "Li", "codopant": "Y", "share": 75}, "added_cations_1e14_per_cm2": {"Li": 1.81, "Y": 5.44}, "method": "Learned potentials made this structure. NEP89 quenched the two films, and PET-MAD relaxed them, and then, with every mass set to 25 u, melted the middle of the stack at 5000 K, held it at 3200 K for 4.5 ps, cooled it to 1400 K in 9 ps and then to 100 K, and relaxed it. r²SCAN at 500 eV (PAW, Γ point, dipole correction) then relaxed it for up to 12 steps, towards 0.12 eV/Å. Atoms tagged 0 stayed where the potentials put them, and those tagged 2 moved as one body. The undoped stacks' and crystalline oxides' values were calculated beforehand in the DFT code, with the same PAW files. A threshold shift is the vacuum step of a blank, which is the same stack with a layer of HfO₂, less this stack's.", "check_against_measurements": "This method missed its check: for six elements, differences between mean shifts were 0.32 V off, where 0.25 was allowed and predicting no change gives 0.44. That supports a large change's direction, and not its size. The other quantities are unchecked. No measured shift was compared for Li. Measured with Y alone, in other stacks: −0.14 V for 0.1 nm of its oxide, and −0.22 V for 0.7 nm (Zheng et al., IEEE Transactions on Electron Devices, 2022).", "limits": "There is no silicon channel, gate metal or fixed charge, and the layer was put at the interface by hand. The potentials have no explicit long-range electrostatics. PET-MAD's energies favour large dipoles more than r²SCAN's do, so it probably exaggerates differences between layers. The slab's free faces can set its gap. The melt's height is fixed by an assumed volume for each oxide, which the added thickness mostly repeats.", "note": "This is one small glass. Its step scatters from glass to glass by 0.6 to 1.2 V, depending on the layer, so only the mean of many is a prediction. A state's shares are as the DFT code divides it among the atoms, and another division would give other shares.", "zero_of_the_shifts": "The blank only adds HfO₂ to HfO₂, which should shift nothing, yet its vacuum step lies 0.26 ± 0.05 V from that of the stack with no layer, for an unknown cause. So the zero of these shifts is unsure by about that much, and those from the blank were mostly more negative than the measured ones.", "threshold_shift_of_all_cells_V": {"mean": -0.529, "standard_error": 0.073, "cells": 128, "mean_from_the_stack_with_no_layer": -0.265}, "r2SCAN": {"vacuum_step_hafnia_less_silica_eV": -0.944, "slab_gap_eV": 4.221, "highest_filled_state_shares": {"Si": 0.0, "O": 0.95, "Hf": 0.05, "Li": 0.0, "Y": 0.0}, "lowest_empty_state_shares": {"Si": 0.03, "O": 0.55, "Hf": 0.28, "Li": 0.01, "Y": 0.13}, "threshold_shift_V": -0.851, "largest_force_left_eV_per_angstrom": 0.106, "dopants": {"Li": {"effective_coordination_number": 2.94, "oxygen_bond_angstrom": 1.985, "share_of_its_oxygens_on_Si": 0.71, "share_of_its_oxygens_on_Hf": 0.43}, "Y": {"effective_coordination_number": 4.49, "oxygen_bond_angstrom": 2.219, "share_of_its_oxygens_on_Si": 0.35, "share_of_its_oxygens_on_Hf": 0.55}}, "Si_O_Si_bridges": 44, "oxygens_on_one_Si": 8, "O_O_bonds": 0}, "structure_from_the_learned_potentials": {"cell_angstrom": [10.5, 10.5, 29.0], "elements": "Si O O Si O O Si O O O O O O O O O O O Si Si O Si O O O O Si Si O O Si O O Si Si O Si O Si Si O O O O Si Si O O O O O O O Si Si O O O Si Si Si O O Si O O O Si O O O Si O O O O Hf O O O O Hf O O O O Hf O O O O O O Hf O Hf O O Hf O O O O Hf Hf Hf Hf Hf O Hf Hf Hf Hf O Hf Hf Hf O Hf O O O O Hf O Hf O O O O O O O O O O Hf O O Hf O Hf O O O Li Li Y O O O Y Y Y O O O O Y O O Y", "tags": "001001101000110110010000100110111011001001111000011011011100100101110101111211211112112222121222212212221121211121221122111221112212122211222112111111111111111111", "positions_angstrom": [[9.808, 4.388, 6.166], [6.827, 3.411, 7.96], [8.66, 4.534, 10.133], [0.954, 9.727, 6.614], [6.502, 7.398, 5.618], [3.208, 7.599, 11.956], [3.667, 4.934, 9.574], [2.878, 5.903, 8.522], [8.715, 7.606, 9.944], [0.759, 0.532, 5.628], [5.803, 4.938, 6.17], [9.678, 7.114, 7.622], [8.639, 2.549, 11.752], [5.491, 9.369, 10.452], [9.866, 4.404, 7.781], [3.196, 8.376, 9.454], [9.654, 10.488, 12.172], [4.779, 7.23, 7.455], [6.358, 0.833, 6.602], [8.662, 0.885, 11.322], [8.28, 4.0, 5.772], [10.03, 7.358, 6.059], [0.396, 3.266, 5.674], [7.738, 0.859, 7.501], [6.305, 3.727, 10.609], [0.888, 8.255, 5.933], [6.811, 3.658, 6.364], [6.77, 5.898, 13.677], [2.428, 10.063, 11.432], [4.859, 0.7, 7.318], [10.09, 4.536, 9.369], [5.363, 6.307, 12.87], [2.851, 6.089, 14.044], [3.263, 0.778, 7.752], [5.816, 3.045, 9.189], [0.874, 8.251, 10.595], [3.914, 7.117, 8.798], [10.159, 9.804, 7.636], [5.778, 0.37, 10.781], [6.037, 6.415, 6.813], [4.265, 3.652, 8.779], [0.83, 4.203, 12.6], [5.914, 1.472, 9.541], [2.863, 4.514, 10.898], [3.937, 7.056, 13.361], [0.844, 1.93, 6.479], [7.196, 6.24, 7.972], [6.655, 10.052, 5.621], [10.175, 5.834, 5.492], [2.198, 2.154, 11.711], [0.241, 5.912, 9.919], [2.39, 1.992, 7.042], [9.861, 7.04, 12.288], [3.064, 0.955, 10.97], [7.415, 8.677, 6.015], [7.632, 7.226, 14.042], [0.599, 3.404, 9.987], [3.106, 1.019, 9.358], [9.21, 0.554, 8.148], [8.287, 7.394, 8.39], [1.555, 3.624, 11.284], [6.299, 2.237, 5.757], [8.869, 8.301, 5.371], [2.427, 8.549, 10.89], [10.222, 1.77, 7.678], [4.75, 6.182, 9.918], [7.13, 0.492, 11.679], [7.762, 3.908, 11.31], [7.6, 8.695, 7.658], [9.001, 0.695, 9.741], [2.43, 9.941, 7.282], [10.146, 7.204, 10.712], [4.465, 10.302, 17.963], [5.974, 8.47, 16.724], [7.91, 5.38, 17.722], [6.263, 8.993, 23.618], [5.97, 4.012, 16.794], [2.762, 5.22, 19.878], [2.765, 8.995, 23.62], [9.753, 5.685, 19.871], [3.352, 0.464, 14.772], [9.666, 9.653, 18.167], [0.482, 8.425, 14.383], [4.51, 6.59, 21.615], [0.95, 5.341, 17.723], [8.333, 8.208, 18.616], [4.508, 2.592, 23.192], [9.761, 6.554, 23.577], [1.012, 9.314, 21.807], [2.761, 3.741, 23.629], [10.097, 4.675, 15.321], [6.259, 1.299, 23.563], [6.057, 7.688, 19.515], [2.762, 10.43, 22.086], [1.004, 1.344, 21.607], [6.264, 10.43, 22.09], [4.507, 1.339, 21.606], [2.743, 9.004, 16.427], [9.763, 10.434, 22.093], [9.763, 8.997, 23.624], [0.664, 8.242, 18.581], [4.512, 9.312, 21.801], [8.012, 1.343, 21.61], [4.513, 7.846, 23.196], [0.94, 1.536, 19.426], [7.899, 1.009, 16.082], [1.009, 2.592, 23.197], [2.538, 9.326, 18.361], [6.256, 3.741, 23.619], [1.116, 6.461, 19.408], [7.852, 6.432, 19.482], [9.58, 4.317, 17.243], [8.014, 7.846, 23.197], [6.288, 5.232, 20.021], [6.26, 5.181, 22.096], [2.76, 5.181, 22.102], [4.589, 6.316, 19.52], [9.997, 0.146, 19.896], [1.012, 7.848, 23.202], [9.76, 1.302, 23.567], [2.7, 0.128, 19.951], [8.836, 1.189, 14.384], [10.401, 2.845, 18.326], [9.762, 5.184, 22.103], [8.015, 6.592, 21.614], [4.617, 9.62, 15.683], [6.027, 0.106, 19.996], [2.739, 2.457, 19.006], [8.012, 4.066, 21.809], [8.016, 9.315, 21.804], [4.715, 5.36, 17.74], [2.762, 6.553, 23.573], [4.185, 3.424, 15.915], [2.758, 1.299, 23.557], [1.011, 4.068, 21.815], [6.265, 6.55, 23.567], [6.452, 9.344, 18.454], [5.439, 2.704, 18.267], [4.507, 4.063, 21.804], [8.01, 2.595, 23.196], [9.759, 3.743, 23.629], [4.534, 1.349, 19.391], [9.485, 9.947, 16.139], [1.008, 6.595, 21.619], [1.218, 2.062, 14.779], [5.486, 7.643, 11.109], [6.922, 7.06, 15.949], [9.082, 8.987, 13.642], [7.59, 4.805, 12.671], [6.419, 5.193, 15.107], [6.144, 0.475, 15.494], [1.24, 10.309, 15.398], [0.705, 6.27, 13.947], [2.864, 4.1, 17.674], [4.534, 1.121, 11.649], [3.051, 7.626, 19.219], [7.878, 0.207, 17.98], [1.066, 0.247, 17.766], [9.935, 2.916, 13.915], [4.459, 8.31, 14.215], [7.925, 3.01, 16.535], [3.225, 2.415, 14.192]]}, "structure_after_r2SCAN": {"cell_angstrom": [10.5, 10.5, 29.0], "elements": "Si O O Si O O Si O O O O O O O O O O O Si Si O Si O O O O Si Si O O Si O O Si Si O Si O Si Si O O O O Si Si O O O O O O O Si Si O O O Si Si Si O O Si O O O Si O O O Si O O O O Hf O O O O Hf O O O O Hf O O O O O O Hf O Hf O O Hf O O O O Hf Hf Hf Hf Hf O Hf Hf Hf Hf O Hf Hf Hf O Hf O O O O Hf O Hf O O O O O O O O O O Hf O O Hf O Hf O O O Li Li Y O O O Y Y Y O O O O Y O O Y", "tags": "001001101000110110010000100110111011001001111000011011011100100101110101111211211112112222121222212212221121211121221122111221112212122211222112111111111111111111", "positions_angstrom": [[9.808, 4.388, 6.166], [6.827, 3.411, 7.96], [8.633, 4.528, 10.082], [0.954, 9.727, 6.614], [6.502, 7.398, 5.618], [2.875, 7.394, 11.81], [3.674, 4.934, 9.566], [2.878, 5.903, 8.522], [8.65, 7.565, 9.95], [0.759, 0.532, 5.628], [5.803, 4.938, 6.17], [9.678, 7.114, 7.622], [8.596, 2.507, 11.61], [5.517, 9.291, 10.323], [9.866, 4.404, 7.781], [3.136, 8.371, 9.397], [9.627, 10.474, 12.247], [4.779, 7.23, 7.455], [6.358, 0.833, 6.602], [8.65, 0.829, 11.324], [8.28, 4.0, 5.772], [10.03, 7.358, 6.059], [0.396, 3.266, 5.674], [7.738, 0.859, 7.501], [6.252, 3.7, 10.567], [0.888, 8.255, 5.933], [6.811, 3.658, 6.364], [6.569, 5.795, 13.478], [2.364, 9.989, 11.378], [4.859, 0.7, 7.318], [10.078, 4.517, 9.357], [5.195, 6.215, 12.625], [2.786, 6.031, 13.996], [3.263, 0.778, 7.752], [5.791, 3.014, 9.157], [0.718, 8.301, 10.457], [3.914, 7.117, 8.798], [10.159, 9.804, 7.636], [5.778, 0.289, 10.703], [6.037, 6.415, 6.813], [4.265, 3.652, 8.779], [0.852, 4.144, 12.548], [5.918, 1.443, 9.507], [2.864, 4.469, 10.867], [3.778, 6.965, 13.15], [0.844, 1.93, 6.479], [7.196, 6.24, 7.972], [6.655, 10.052, 5.621], [10.175, 5.834, 5.492], [2.193, 2.1, 11.63], [0.235, 5.89, 9.891], [2.39, 1.992, 7.042], [9.807, 6.945, 12.226], [3.05, 0.863, 10.943], [7.415, 8.677, 6.015], [7.396, 7.131, 13.851], [0.583, 3.371, 9.945], [3.097, 0.996, 9.342], [9.21, 0.554, 8.148], [8.287, 7.394, 8.39], [1.553, 3.58, 11.223], [6.299, 2.237, 5.757], [8.869, 8.301, 5.371], [2.281, 8.495, 10.783], [10.222, 1.77, 7.678], [4.758, 6.18, 9.901], [7.121, 0.383, 11.621], [7.72, 3.86, 11.218], [7.6, 8.695, 7.658], [9.021, 0.612, 9.746], [2.43, 9.941, 7.282], [10.094, 7.163, 10.671], [4.107, 10.246, 17.521], [5.671, 8.463, 16.266], [7.423, 5.407, 17.298], [5.873, 8.856, 23.162], [5.687, 3.986, 16.561], [2.4, 5.138, 19.454], [2.375, 8.859, 23.164], [9.355, 5.55, 19.248], [3.008, 0.431, 14.31], [9.308, 9.568, 17.677], [0.263, 8.319, 14.28], [4.12, 6.453, 21.16], [0.696, 5.3, 17.305], [7.967, 8.14, 18.141], [4.118, 2.456, 22.736], [9.371, 6.417, 23.121], [0.622, 9.178, 21.351], [2.371, 3.604, 23.174], [9.757, 4.75, 15.16], [5.869, 1.163, 23.107], [5.677, 7.641, 19.066], [2.372, 10.293, 21.631], [0.614, 1.208, 21.151], [5.874, 10.294, 21.634], [4.117, 1.203, 21.15], [2.453, 8.981, 15.962], [9.373, 10.298, 21.637], [9.373, 8.861, 23.169], [0.298, 8.156, 18.075], [4.122, 9.176, 21.345], [7.622, 1.207, 21.155], [4.123, 7.71, 22.741], [0.579, 1.413, 19.007], [7.529, 1.06, 15.728], [0.619, 2.456, 22.741], [2.165, 9.242, 17.881], [5.866, 3.604, 23.164], [0.78, 6.405, 18.954], [7.432, 6.41, 19.056], [9.215, 4.35, 17.074], [7.624, 7.71, 22.742], [5.898, 5.164, 19.575], [5.87, 5.044, 21.64], [2.37, 5.045, 21.646], [4.204, 6.273, 19.09], [9.633, 0.001, 19.432], [0.622, 7.712, 22.746], [9.37, 1.165, 23.112], [2.309, -0.011, 19.504], [8.47, 1.479, 14.12], [10.077, 2.811, 18.015], [9.372, 5.047, 21.647], [7.625, 6.456, 21.159], [4.312, 9.646, 15.269], [5.658, 0.001, 19.564], [2.373, 2.33, 18.61], [7.622, 3.93, 21.354], [7.626, 9.178, 21.349], [4.336, 5.328, 17.349], [2.372, 6.417, 23.117], [3.917, 3.354, 15.654], [2.368, 1.162, 23.102], [0.621, 3.931, 21.359], [5.875, 6.414, 23.112], [6.116, 9.298, 18.01], [5.084, 2.647, 17.987], [4.117, 3.927, 21.349], [7.62, 2.458, 22.741], [9.369, 3.607, 23.173], [4.157, 1.244, 18.982], [9.052, 9.91, 15.621], [0.618, 6.458, 21.163], [0.976, 2.147, 14.702], [5.615, 7.599, 11.05], [6.645, 6.937, 15.754], [8.856, 8.806, 13.525], [7.517, 4.734, 12.575], [6.119, 5.073, 14.841], [5.75, 0.602, 15.146], [0.956, 10.345, 14.972], [0.633, 6.242, 13.934], [2.53, 3.994, 17.309], [4.529, 0.99, 11.581], [2.651, 7.546, 18.76], [7.552, 0.153, 17.572], [0.69, 0.172, 17.293], [9.739, 3.052, 13.781], [4.306, 8.337, 13.786], [7.615, 3.004, 16.39], [2.958, 2.46, 13.982]]}, "run_times": ["melt and quench of 2 cells with the learned potential PET-MAD, 64 runs (162 atoms): 1,920 to 5,790 s each on 4 vCPUs (AMD EPYC, Intel Xeon).", "r²SCAN relaxation, 128 runs (162 atoms): 92 to 1,271 s each on 16 vCPUs (AMD EPYC, Intel Xeon).", "HSE06 single point, 4 runs (162 atoms): 438 to 804 s each on 16 vCPUs (AMD EPYC, Intel Xeon)."]}